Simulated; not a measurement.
{"formula": "TlCe4S8", "space_group": "C2/m", "property": "orbital make-up of the electronic states", "method": {"name": "r²SCAN+rVV10, with Löwdin's projections of the states", "program": "our DFT code", "known_error": "In our tests on 61 crystals, our DFT code and VASP agreed within 0.05 eV on a centre and 1 point on a share nine times in ten, but another choice of orbitals often changes a share by 10 to 60% of itself, and typically moves a centre by 0.1 eV, or by 0.3 for an early metal's d and 0.7 for a metal's p."}, "notes": ["Our DFT code projects the states on free atoms' orbitals, made orthogonal by Löwdin's method, and our own script averages over energy, so counts and shares are approximate.", "A shell's centre is the mean energy of the middle 80% of its filled states, over all its element's atoms, and its marks are the means around their 10% and 90% points. Its count includes its share of the bonds, so a formally empty shell has one too.", "Energies are from the Fermi level, and states are counted down to −12 eV, or −17 for Tl 6s, Tl 6p, Ce 5d and S 3p. A shell may have gaps between its marks, so its centre is a mean and needn't be a level. Weight in a distant band can pull a mark far out, and the centre too.", "Densities of states are of both spins, and are converged to about 5%, except beside narrow peaks and in dips. Those at the Fermi level are averaged over about 0.1 eV, so beside a steep edge they take in its tail.", "Most metals' empty p shells aren't projected on, so their neighbours' counts and shares take in part of that weight.", "The d shell of Ce is wide enough to take in part of the neighbours' states, so its weight in the filled states and at the Fermi level can be too high.", "These states are calculated without spin–orbit coupling, which would split Ce 4f and Tl 6p.", "The remaining notes are on the crystal's structure and ground state.", "r²SCAN leaves the 4f electron of trivalent Ce at the Fermi level, which can make an insulator a metal. A partly filled 4f shell has several states in r²SCAN, and a calculation can end in one that is up to 0.1 eV per atom above the lowest.", "r²SCAN+rVV10 can give a metal moments that are too large, or that the real one lacks, and can choose the wrong order."], "caution": "The crystal's structure or ground state is in some doubt; see the notes after the results.", "structure": {"cell": {"a": 14.287, "b": 8.266, "c": 9.882, "beta": 134.88}, "sites": [["Tl", "2a", 0, 0, 0], ["Ce", "4h", 0, 0.2527, 0.5], ["Ce", "4i", 0.2703, 0, 0.5395], ["S", "4i", -0.0025, 0, 0.3182], ["S", "4i", 0.4738, 0, 0.292], ["S", "8j", 0.2395, 0.2344, 0.3037]], "relaxed_in": "r²SCAN+rVV10", "starting_structure": "a calculated one from the Alexandria database"}, "values": {"filled_shells": {"Tl 6s": {"electrons_per_atom": 1.9, "centre_eV": -4.42, "lower_mark_eV": -5.6, "upper_mark_eV": -1.0}, "Tl 6p": {"electrons_per_atom": 0.9, "centre_eV": null, "lower_mark_eV": null, "upper_mark_eV": -2.0}, "Ce 5d": {"electrons_per_atom": 2.0, "centre_eV": null, "lower_mark_eV": null, "upper_mark_eV": -2.0}, "Ce 4f": {"electrons_per_atom": 1.0, "centre_eV": -1.37, "lower_mark_eV": -2.5, "upper_mark_eV": 0.0}, "S 3p": {"electrons_per_atom": 4.5, "centre_eV": -2.42, "lower_mark_eV": -3.5, "upper_mark_eV": -1.5}}, "states_at_the_fermi_level_per_eV_per_atom": 0.84, "mean_states_per_eV_per_atom_in_ranges_from_the_fermi_level": {"−1.5 to 0 eV": 0.25, "−0.3 to 0 eV": 0.26, "0 to 0.3 eV": 1.77, "0 to 1.5 eV": 2.66}, "shares_at_the_fermi_level_percent": {"Ce 4f": 99, "S 3p": 1}, "states_at_the_fermi_level_per_eV_per_atom_of_its_element": {"Tl 6s": 0.022, "Tl 6p": 0.016, "Ce 5d": 0.008, "Ce 4f": 2.71, "S 3p": 0.008}}, "ground_state": {"method": "r²SCAN+rVV10", "program": "our DFT code", "energy_above_hull_meV_per_atom": 167, "magnetic_order": "ferromagnetic", "kind_of_order_is_decided_in_this_method": false}, "notes_on_the_results": {"notes": ["Part of Tl 6p lies far down, among the s bands, which pull its lower mark down to −12.1 eV, and can pull its centre too, which comes out at −4.31 eV, so neither is given as a value.", "Part of Ce 5d lies far down, among the s bands, which pull its lower mark down to −12.1 eV, and can pull its centre too, which comes out at −3.96 eV, so neither is given as a value.", "Within 1.5 eV of the Fermi level the density of states, per eV and atom and averaged over about 0.1 eV, is highest (5.23) at +0.35 eV. It stays above half of that from +0.23 to +0.58 eV. Unaveraged, it is under 0.002, as in a gap or a very light band, from about −0.78 to −0.08 eV.", "The remaining notes are on the crystal's structure and ground state.", "The magnetic order is undecided, since the lowest states are too close to rank with confidence.", "The ground state's Fermi level lies less than 0.1 eV above a gap of about 0.8 eV, with 1 electron between them for every 13 atoms.", "Spin–orbit coupling takes the ground state's density of states at the Fermi level from 0.84 to 1.13 per eV per atom. So large a change may come from a sharp peak, and is then unreliable."]}, "run_times": {"this_property": ["Our DFT code, r²SCAN+rVV10 single point with density of states (13 atoms, 6×6×6 k-mesh, 11×11×11 k-mesh for the density of states, spin-polarised): 2.3 min on 16 vCPUs (AMD EPYC)."]}}